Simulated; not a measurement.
{"series": "Core levels after a step on α-cristobalite SiO₂(101) with 4.9 single silanols per nm²: first M(C₅H₅)₂ binds at O–H and loses Cp as CpH; and in this step HCOOH replaces the grafted group's Cp with O₂CH, releasing CpH", "what_changes": "the central atom M", "about": "These values are gathered from the members' own records, and the series may have further members that aren't given here. A pair of members is compared in the methods that have both. The methods disagree on it if two put it in opposite orders, each by more than any stated margin, and it's otherwise too close to tell if one is within that margin. Signs are counted likewise. A percentage is null where the mean size is within the margin. Agreement between methods doesn't show that they're right.", "quantities": [{"quantity": "O 1s binding energy from the clean face's vacuum level, in eV", "methods_and_checks": ["Plane-wave PAW DFT in VASP 6.6.1, as the difference of total energies with and without a core hole, corrected on a surface for the hole's periodic images. Each functional takes the same structure, which r²SCAN+rVV10 in our DFT code relaxed, mostly from a learned potential's proposal. Each element's binding energies are tied to one measured line, so the functionals' agreement on their size shows little, and it's their changes between members that test them. The runs have a frozen core, and on our test molecules r²SCAN's 2p shifts of Al, Si, P and S were on average 6 to 7% larger than all-electron PySCF's, by up to 0.6 eV, and some metals' were off by as large a share or more. A small shift whose initial- and final-state parts nearly cancel can be off by a larger one. A member with unlike atoms of an element gives the sort that its note names. Unless the quantity names an element, that atom can be of another element from one member to the next, as the one that binds comes first. Outside metals each face has its own zero, its vacuum level, so a change of binding energy between faces includes that of their potentials, and spectra wouldn't show it as it stands. Members can differ in their site and coverage, and their own records have the known errors."], "members": [{"member": "Co", "note": "1s of O in CHCoO2, bonded to C and Co; its sort is unchecked against measurements", "r²SCAN": 538.11, "HSE06": 538.14, "PBEsol": 538.13}, {"member": "Fe", "note": "1s of O in CHFeO2, bonded to C and Fe; its own record has a doubt; its sort is unchecked against measurements. Its energy was slow to settle, probably as electrons drifted into a level that the hole pulls down, so every functional's value may include some or all of that transfer.", "PBEsol": 538.11}, {"member": "Ni", "note": "1s of O in CHNiO2, bonded to C and Ni; its sort is unchecked against measurements", "r²SCAN": 538.07, "HSE06": 538.1, "PBEsol": 538.04}, {"member": "Ru", "note": "1s of O in CHO2Ru, bonded to C and Ru; its own record has a doubt; its sort is unchecked against measurements", "r²SCAN": 538.33, "HSE06": 538.38, "PBEsol": 538.39}]}, {"quantity": "C 1s binding energy from the clean face's vacuum level, in eV", "methods_and_checks": ["Plane-wave PAW DFT in VASP 6.6.1, as the difference of total energies with and without a core hole, corrected on a surface for the hole's periodic images. Each functional takes the same structure, which r²SCAN+rVV10 in our DFT code relaxed, mostly from a learned potential's proposal. Each element's binding energies are tied to one measured line, so the functionals' agreement on their size shows little, and it's their changes between members that test them. The runs have a frozen core, and on our test molecules r²SCAN's 2p shifts of Al, Si, P and S were on average 6 to 7% larger than all-electron PySCF's, by up to 0.6 eV, and some metals' were off by as large a share or more. A small shift whose initial- and final-state parts nearly cancel can be off by a larger one. A member with unlike atoms of an element gives the sort that its note names. Unless the quantity names an element, that atom can be of another element from one member to the next, as the one that binds comes first. Outside metals each face has its own zero, its vacuum level, so a change of binding energy between faces includes that of their potentials, and spectra wouldn't show it as it stands. Members can differ in their site and coverage, and their own records have the known errors."], "members": [{"member": "Co", "note": "1s of C in CHCoO2, bonded to H, 2 O and Co; its own record has a doubt; its sort is unchecked against measurements. Its energy was slow to settle, probably as electrons drifted into a level that the hole pulls down, so every functional's value may include some or all of that transfer.", "r²SCAN": 294.39, "HSE06": 294.9, "PBEsol": 294.12}, {"member": "Fe", "note": "1s of C in CHFeO2, bonded to H and 2 O; its own record has a doubt; its sort is unchecked against measurements. Its energy was slow to settle, probably as electrons drifted into a level that the hole pulls down, so every functional's value may include some or all of that transfer.", "r²SCAN": 294.18, "HSE06": 294.73, "PBEsol": 293.87}, {"member": "Ni", "note": "1s of C in CHNiO2, bonded to H, 2 O and Ni; its own record has a doubt; its sort is unchecked against measurements. Its energy was slow to settle, probably as electrons drifted into a level that the hole pulls down, so every functional's value may include some or all of that transfer.", "r²SCAN": 294.48, "HSE06": 294.84, "PBEsol": 294.15}, {"member": "Ru", "note": "1s of C in CHO2Ru, bonded to H and 2 O; its own record has a doubt; its sort is unchecked against measurements. Its energy was slow to settle, probably as electrons drifted into a level that the hole pulls down, so every functional's value may include some or all of that transfer.", "r²SCAN": 293.89, "HSE06": 294.29, "PBEsol": 293.69}], "agreement": {"margin": 0.1, "all methods": {"on_each_member's_sign": {"agree": 4, "disagree": 0}, "on_each_pair's_order": {"agree": 5, "disagree": 0, "too_close_to_tell": 1}}, "HSE06 against r²SCAN": {"on_each_member's_sign": {"agree": 4, "disagree": 0}, "on_each_pair's_order": {"agree": 5, "disagree": 0, "too_close_to_tell": 1}, "mean_difference": 0.455, "mean_absolute_difference_as_percent_of_the_mean_size": 0.2, "mean_absolute_difference_in_changes_between_members_as_percent_of_their_mean_size": 34.3}, "PBEsol against r²SCAN": {"on_each_member's_sign": {"agree": 4, "disagree": 0}, "on_each_pair's_order": {"agree": 5, "disagree": 0, "too_close_to_tell": 1}, "mean_difference": -0.278, "mean_absolute_difference_as_percent_of_the_mean_size": 0.1, "mean_absolute_difference_in_changes_between_members_as_percent_of_their_mean_size": 21.7}}}, {"quantity": "shift from the substrate's own line, of a surface atom that the species has changed, in eV", "methods_and_checks": ["Plane-wave PAW DFT in VASP 6.6.1, as the difference of total energies with and without a core hole, corrected on a surface for the hole's periodic images. Each functional takes the same structure, which r²SCAN+rVV10 in our DFT code relaxed, mostly from a learned potential's proposal. Each element's binding energies are tied to one measured line, so the functionals' agreement on their size shows little, and it's their changes between members that test them. The runs have a frozen core, and on our test molecules r²SCAN's 2p shifts of Al, Si, P and S were on average 6 to 7% larger than all-electron PySCF's, by up to 0.6 eV, and some metals' were off by as large a share or more. A small shift whose initial- and final-state parts nearly cancel can be off by a larger one. A member with unlike atoms of an element gives the sort that its note names. Unless the quantity names an element, that atom can be of another element from one member to the next, as the one that binds comes first. Outside metals each face has its own zero, its vacuum level, so a change of binding energy between faces includes that of their potentials, and spectra wouldn't show it as it stands. Members can differ in their site and coverage, and their own records have the known errors."], "members": [{"member": "Co", "note": "1s of surface O bonded to Si, and to Co of the species; its sort is unchecked against measurements", "r²SCAN": -1.76, "HSE06": -1.78, "PBEsol": -1.63}, {"member": "Fe", "note": "1s of surface O bonded to Si, and to Fe of the species; its own record has a doubt; its sort is unchecked against measurements. Its energy was slow to settle, probably as electrons drifted into a level that the hole pulls down, so every functional's value may include some or all of that transfer.", "r²SCAN": -1.51, "HSE06": -1.55, "PBEsol": -1.37}, {"member": "Ni", "note": "1s of surface O bonded to Si, and to Ni of the species; its sort is unchecked against measurements", "r²SCAN": -1.62, "HSE06": -1.62, "PBEsol": -1.51}, {"member": "Ru", "note": "1s of surface O bonded to Si, and to Ru of the species; its own record has a doubt; its sort is unchecked against measurements", "r²SCAN": -1.52, "HSE06": -1.59, "PBEsol": -1.33}], "agreement": {"margin": 0.1, "all methods": {"on_each_member's_sign": {"agree": 4, "disagree": 0}, "on_each_pair's_order": {"agree": 3, "disagree": 0, "too_close_to_tell": 3}}, "HSE06 against r²SCAN": {"on_each_member's_sign": {"agree": 4, "disagree": 0}, "on_each_pair's_order": {"agree": 3, "disagree": 0, "too_close_to_tell": 3}, "mean_difference": -0.0325, "mean_absolute_difference_as_percent_of_the_mean_size": 2.0, "mean_absolute_difference_in_changes_between_members_as_percent_of_their_mean_size": 27.1}, "PBEsol against r²SCAN": {"on_each_member's_sign": {"agree": 4, "disagree": 0}, "on_each_pair's_order": {"agree": 4, "disagree": 0, "too_close_to_tell": 2}, "mean_difference": 0.143, "mean_absolute_difference_as_percent_of_the_mean_size": 8.9, "mean_absolute_difference_in_changes_between_members_as_percent_of_their_mean_size": 29.4}}}]}